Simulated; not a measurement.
{"formula": "(NH4)2MoCl6", "space_group": "C2/m", "property": "relaxed structure and formation energy", "method": {"name": "r²SCAN+U+rVV10 (U = 2.7 eV on Mo)", "program": "dft", "known_error": "On molecular and organic crystals with hydrogen in our tests, none with a Hubbard U, it put 14 formation energies 0.1 eV per atom below their measured enthalpies, and made volumes 5% too small, on average. Its competing phases and elements may have used any of our builds. Put on one zero, their energies agreed within 0.13 meV per atom in nine of ten, but about one magnetic run in fifty ended in another state."}, "notes": ["A learned potential took the relaxation's first steps, and DFT finished it. No distortion of lower symmetry was looked for, except any that an order of spins or orbitals brings, so the crystal may be unstable against one.", "The hull is built from a list of measured and predicted phases of these elements, in the same method. Most of those were relaxed by a learned potential and then loosely by DFT, which in a few left the potential's cell as it was.", "The energies of the metals with a U, and of O₂, F₂ and Cl₂, each have a shift that is fitted to measured formation enthalpies.", "The formation energy leaves out zero-point energy, which matters with so much hydrogen, and in our tests those of compounds rich in N–H bonds lay 0.06 to 0.19 eV per atom below their measured enthalpies.", "A label such as H1 counts that element's sites, in the structure's order.", "The formation energy is relative to N₂ molecules, H₂ molecules, Mo's fitted energy and Cl₂'s fitted energy.", "Its gap is called direct or indirect in the zone of the magnetic cell, which is twice as large as the crystal's primitive cell and folds its bands.", "r²SCAN+U+rVV10 can choose the wrong magnetic order, or give one to a crystal that really has none.", "With a U, an order of the d orbitals can distort a crystal far more than it really does."], "caution": "Some of these results are doubtful; see the notes after them.", "values": {"formation_energy_eV_per_atom": -0.835, "energy_above_hull_meV_per_atom": 0, "band_gap_eV": 1.22, "gap_is_direct": true, "least_direct_gap_eV": 1.22, "density_g_per_cm3": 2.4, "volume_Å3_per_atom": 14.0, "magnetic_order": "antiferromagnetic", "kind_of_order_is_decided_in_this_method": true, "net_moment_μB_per_formula_unit": 0.0, "dimensions_of_bonding": 0, "is_polar": false, "nearest_neighbours_Å": {"N–H": 1.02, "H–Cl": 2.32, "Mo–Cl": 2.38}, "neighbours": {"N": "4 H (1 at 1.02 and 3 at 1.03 Å)", "H1": "1 N at 1.03 Å, facing 1 Cl at 2.32 Å (N–H···Cl 163°)", "H2": "1 N at 1.02 Å, facing 2 Cl at 2.66 Å (N–H···Cl 139°)", "H3": "1 N at 1.03 Å, facing 1 Cl at 2.58 Å (N–H···Cl 143°)", "Mo": "6 Cl (4 at 2.38 and 2 at 2.44 Å) [MoCl₆ octahedron]", "Cl1": "1 H at 2.32 Å (bonded to another atom) and 1 Mo at 2.44 Å", "Cl2": "1 Mo at 2.38 Å"}, "lowest_mixture_of_other_formulas": [{"formula": "NH4Cl", "space_group": "P-43m", "share_of_atoms": 0.431, "formation_energy_eV_per_atom": -0.687, "structure_is_from": "the Materials Project"}, {"formula": "NH4(HCl)3Cl", "space_group": "R3c", "share_of_atoms": 0.314, "formation_energy_eV_per_atom": -0.637, "structure_is_by_analogy": true}, {"formula": "MoCl3", "space_group": "C2/m", "share_of_atoms": 0.235, "formation_energy_eV_per_atom": -1.308, "structure_is_from": "the Materials Project"}, {"formula": "N2", "share_of_atoms": 0.02}], "energy_above_that_mixture_meV_per_atom": -30}, "structure": {"cell": {"a": 12.286, "b": 6.831, "c": 6.82, "beta": 123.71}, "sites": [["N", "4i", 0.2473, 0, 0.7463], ["H", "4i", 0.2649, 0, 0.6151], ["H", "4i", 0.3337, 0, 0.9089], ["H", "8j", 0.1949, 0.1228, 0.7305], ["Mo", "2a", 0, 0, 0], ["Cl", "4i", 0.2384, 0, 0.2501], ["Cl", "8j", 0.0055, 0.2463, 0.7597]], "relaxed_in": "r²SCAN+U+rVV10 (U = 2.7 eV on Mo)", "before_relaxation": {"source": "a calculated one, made by putting other elements into a structure from the Materials Project or the Crystallography Open Database and relaxing it with the learned potential PET-OMat", "space_group": "Fm-3m", "cell": {"a": 10.149}, "sites": [["N", "8c", 0.25, 0.25, 0.25], ["H", "32f", 0.3087, 0.3087, 0.3087], ["Mo", "4a", 0, 0, 0], ["Cl", "24e", 0.2348, 0, 0]]}}, "notes_on_the_results": {"notes": ["The crystal's relaxation began in space group Fm-3m with 17 atoms in the primitive cell, and didn't keep that symmetry.", "The strongest bonds, judged by their lengths, form separate MoCl₆ and NH₄ groups, and the shortest contact between those is H–Cl at 2.32 Å. Between atoms other than H it is N–Cl at 3.32 Å.", "Another structure of this formula, one built by analogy with a form of N₂H₈ReCl₆, in space group Fm-3m, lies 3 meV per atom above the crystal, which counts as a tie, and has nearly the same volume.", "Occupations of the d shells' natural orbitals, out of 1 for each spin, with U = 2.7 eV on Mo: Mo, majority 0.99, 0.98, 0.46, 0.41, 0.29 and minority 0.39, 0.37, 0.20, 0.15 × 2.", "The electrons with a U may settle in several states, and this is the lowest that a search found in this cell. The orbitals with a U have less symmetry than the starting structure, and the atoms were free to follow.", "The gap in r²SCAN+U+rVV10 may be too narrow, but a U on Mo or W can also open a gap in a crystal that is really a metal."]}, "run_times": {"relaxation_and_ground_state": ["r²SCAN+U+rVV10 single point, 2 runs (17 atoms, spin-polarised): 31 s (4×4×4 k-mesh) and 52 s (50 k-points) on 4 vCPUs (Intel Xeon).", "r²SCAN+U+rVV10 search for the lowest filling of the orbitals, 3 runs (spin-polarised, light settings): from 37 s (34 atoms, 8 k-points) to 5.2 min (17 atoms, 16 k-points) on 4 vCPUs (Intel Xeon), summing to 10 min.", "r²SCAN+U+rVV10 single point, 9 runs (17 atoms): from 11 s (48 k-points, light settings) to 41 s (50 k-points, spin-polarised) on 4 vCPUs (Intel Xeon), summing to 3.8 min.", "r²SCAN+U+rVV10 single point, 10 runs (spin-polarised, light settings): from 5 s (34 atoms, 12 k-points) to 15 s (34 atoms, 24 k-points) on 16 vCPUs (Intel Xeon), summing to 89 s.", "r²SCAN+U+rVV10 relaxation, 6 runs (spin-polarised): from 9 s (17 atoms, 108 k-points, 3 steps) to 67 s (17 atoms, 50 k-points, 15 steps) on 16 vCPUs (Intel Xeon), summing to 2.8 min.", "r²SCAN+U+rVV10 single point with band energies, 2 runs (34 atoms, 90 k-points, spin-polarised): 41 s (bands at 73 k-points) and 73 s (bands at 41 k-points) on 16 vCPUs (Intel Xeon).", "Together these used 2.7 vCPU-hours."]}}